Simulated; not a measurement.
{"formula": "CaCu3Al5", "space_group": "Cmcm", "property": "plasma frequency and Fermi velocity", "method": {"name": "r²SCAN", "program": "The DFT code and BoltzTraP2 26.3.1", "known_error": "In our tests on 28 metals, its plasma frequencies missed the measured ones by 13% in the median and were mostly too high, most of all in the magnets Fe and FeSn, at 1.7 and 2.6 times the measured."}, "notes": ["BoltzTraP2 interpolated the bands from 339 irreducible k-points. The sums over the Fermi surface are at 300 K, without spin–orbit coupling. The plasma frequency is Drude's, unscreened. All electrons are taken to have one mean free path λ, which isn't calculated. Correlations that make electrons heavier are left out."], "structure": {"cell": {"a": 3.932, "b": 12.456, "c": 12.622}, "sites": [["Ca", "4c", 0, 0.1549, 0.25], ["Cu", "4c", 0, 0.8671, 0.25], ["Cu", "8f", 0, 0.3908, 0.542], ["Al", "4a", 0, 0, 0], ["Al", "8f", 0, 0.2006, 0.5655], ["Al", "8f", 0, 0.4404, 0.149]], "relaxed_in": "r²SCAN", "starting_structure": "a calculated one from the Alexandria database"}, "values": {"plasma_frequency_eV": 4.4, "rms_fermi_velocity_1e5_m_per_s": 6.55, "resistivity_times_mean_free_path_1e-16_ohm_m2": 17.5, "lowest_plasma_frequency_eV": 3.65, "highest_plasma_frequency_eV": 5.12, "resistivity_times_mean_free_path_along_best_axis_1e-16_ohm_m2": 13.4, "resistivity_times_mean_free_path_along_worst_axis_1e-16_ohm_m2": 23.7}, "ground_state": {"method": "r²SCAN", "program": "dft", "energy_above_hull_meV_per_atom": 75, "magnetic_order": "none"}, "notes_on_the_results": {"notes": ["The plasma frequency is 5.12 eV along a, 4.31 along b and 3.65 along c, with a root mean square of 4.40. On their own k-mesh, these sums have 0.30 states per eV and atom at the Fermi level.", "The resistivity times λ is 13.4 × 10⁻¹⁶ Ω m² along a, 18.3 along b and 23.7 along c, with a harmonic mean of 17.5."]}, "run_times": {"this_property": ["r²SCAN single point with band energies, 5 runs (18 atoms, 180 k-points): from 15 s (bands at 339 k-points) to 23 s (bands at 320 k-points) on 16 vCPUs, summing to 93 s.", "BoltzTraP2, band interpolation and Boltzmann transport, 3 runs (18 atoms): from 5 s (8 bands, 54 irreducible k-points) to 7 s (9 bands, 147 irreducible k-points) on 4 vCPUs, summing to 18 s.", "Together these used 26 vCPU-minutes."]}}